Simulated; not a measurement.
{"formula": "CdSbS2Cl", "space_group": "Pnma", "property": "orbital make-up of the electronic states", "method": {"name": "r²SCAN, with Löwdin's projections of the states", "program": "our DFT code", "known_error": "In our tests on 61 crystals, our DFT code and VASP agreed within 0.05 eV on a centre and 1 point on a share nine times in ten, but another choice of orbitals often changes a share by 10 to 60% of itself, and typically moves a centre by 0.1 eV, or by 0.3 for an early metal's d and 0.7 for a metal's p."}, "notes": ["Our DFT code projects the states on free atoms' orbitals, made orthogonal by Löwdin's method, and our own script averages over energy, so counts and shares are approximate.", "A shell's centre is the mean energy of the middle 80% of its filled states, over all its element's atoms, and its marks are the means around their 10% and 90% points. Its count includes its share of the bonds, so a formally empty shell has one too.", "In our tests against measurement (in arXiv:1505.05245 and arXiv:2007.11150), r²SCAN put the d states of Zn and Cd 1.6 to 3.2 eV too high.", "Energies are from the valence-band top, and states are counted down to −17 eV. A shell may have gaps between its marks, so its centre is a mean and needn't be a level. Weight in a distant band can pull a mark far out, and the centre too.", "The shares of the highest filled and the lowest empty state are means over any states that are degenerate with them. Those within 0.3 eV can differ, since a flatter band nearby can outweigh that state.", "The rest of the states lies in shells that aren't named, such as most elements' outer s, or in no orbital, as between the atoms. Most metals' empty p shells aren't projected on, so their neighbours' counts and shares take in part of that weight.", "These states are calculated without spin–orbit coupling, which would split Sb 5p.", "The remaining notes are on the crystal's structure and ground state.", "The gap in r²SCAN is typically 20 to 30% too narrow, by our tests."], "values": {"filled_shells": {"Cd 4d": {"electrons_per_atom": 10.0, "centre_eV": -7.74, "lower_mark_eV": -8.0, "upper_mark_eV": -7.3}, "Sb 5s": {"electrons_per_atom": 1.9, "centre_eV": -7.84, "lower_mark_eV": -13.0, "upper_mark_eV": -1.0}, "Sb 5p": {"electrons_per_atom": 2.3, "centre_eV": null, "lower_mark_eV": null, "upper_mark_eV": -1.4}, "S 3p": {"electrons_per_atom": 4.8, "centre_eV": -2.44, "lower_mark_eV": -5.7, "upper_mark_eV": -0.5}, "Cl 3p": {"electrons_per_atom": 5.7, "centre_eV": -2.42, "lower_mark_eV": -4.3, "upper_mark_eV": -1.3}}, "shares_within_0.3_eV_of_the_valence_band_top_percent": {"S 3p": 71, "Sb 5s": 12, "Sb 5p": 7, "Cl 3p": 6, "Cd 4d": 2, "the rest": 2}, "shares_within_0.3_eV_of_the_conduction_band_bottom_percent": {"Sb 5p": 63, "S 3p": 13, "Cl 3p": 2, "Sb 5s": 1, "the rest": 20}, "shares_of_the_highest_filled_state_percent": {"S 3p": 71, "Sb 5s": 12, "Sb 5p": 7, "Cl 3p": 6, "Cd 4d": 2, "the rest": 2}, "shares_of_the_lowest_empty_state_percent": {"Sb 5p": 65, "S 3p": 8, "Sb 5s": 2, "Cl 3p": 1, "the rest": 24}}, "structure": {"cell": {"a": 9.689, "b": 3.923, "c": 12.589}, "sites": [["Cd", "4c", -0.0029, 0.25, 0.2321], ["Sb", "4c", 0.316, 0.25, 0.9654], ["S", "4c", 0.0516, 0.25, 0.6104], ["S", "4c", 0.2392, 0.25, 0.3324], ["Cl", "4c", 0.431, 0.25, 0.6084]], "relaxed_in": "r²SCAN", "starting_structure": "a measured one from the Crystallography Open Database"}, "ground_state": {"method": "r²SCAN", "program": "our DFT code", "energy_above_hull_meV_per_atom": 0, "magnetic_order": "none"}, "notes_on_the_results": {"notes": ["Part of Sb 5p lies far down, among the s bands, which pull its lower mark down to −12.1 eV, and can pull its centre too, which comes out at −4.13 eV, so neither is given as a value."]}, "run_times": {"this_property": ["Our DFT code, r²SCAN single point with density of states (20 atoms, 63 k-points, 420-point k-mesh for the density of states): 29 s on 16 vCPUs (AMD EPYC)."]}}